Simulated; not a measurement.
{"fragment": "SiH4", "formula": "SiH4", "covered_by": "PF3*, 5 in the cell, or 4.3 a nm²", "face": "CoSi(100)", "about": "Part of a network of reactions for the thermal atomic layer deposition of CoSi on itself. The slab was cut from the crystal at rev-vdW-DF2's lattice (a = 4.419 Å), and is 7.5 Å thick, with its lowest 50% of atoms held and Co and Si outermost. In rev-vdW-DF2 it had the lowest surface energy, by only 1 to 3%, of 29 endings of 6 low-index faces that aren't polar, each in its smallest cell, at chemical potentials midway between those of the film's equilibria with its two neighbouring solids. In rev-vdW-DF2's tests of this slab with Cl, CO and an adatom, a finer k-mesh than the energies' moved an energy of adsorption by up to 0.008 eV (0.5%), a wider cell (where the site was the same) by 0.005 eV (0.3%), and more held layers by 0.01 eV (0.7%), where the percentages are of those energies' mean size. The clean slab has no moment in rev-vdW-DF2, but r²SCAN+rVV10 has a magnetic state that is 20 meV an atom lower, which isn't used.", "method": "Plane-wave PAW DFT in our DFT code. rev-vdW-DF2 made the structures and vibrations, from starts that learned potentials proposed, and r²SCAN+rVV10, optB88-vdW and RPBE are single points on those structures. optB88-vdW is close kin to rev-vdW-DF2, so their agreement shows little. RPBE has no dispersion, so it binds large fragments too weakly, to the slab and to each other. A star marks what is adsorbed. Energies are electronic, with no zero-point energy unless they say so. PET-MAD ran with D3 dispersion. The slab is Co48Si48, with its lowest 48 atoms held, in a cell of 1.17 nm² by 27.5 Å, with a dipole correction. Its k-mesh is 2×2 shifted for structures and 3×3 for energies, which are extrapolated from a Gaussian smearing of 0.2 eV. Each energy had a search for lower electronic states. rev-vdW-DF2's also tested for a magnet, and the other methods have spin only where it found one. In a bond or a structure the slab's atoms are marked (s) and the layer's (l), and z is from the slab's highest atom under the layer alone. Atoms count as bonded within 1.22 times the sum of their covalent radii plus 0.1 Å, and hollows of different stacking aren't told apart. Wavenumbers are with the slab held still, so by the reduced mass the stretch of a bond to one of its atoms is too low, by up to about half where that atom is much the lighter. The layer is held still too, so the stretch of a heavy atom's bond to one of its light atoms can be several times too low. The layer's copies are spectators, and whatever the equation names is added to them. Every structure has that same count, which stay whole on the slab but are arranged anew, and its energy is taken against the layer alone, as its own search arranged it, which needn't be the lowest way. What is added can squeeze the spectators into the rest of a small cell, which can cost more than on a wide face at this coverage. Only a metal atom that is added, bare or in a complex, may bond to spectators, and not if one of its ligands is their like. Any other bond to one counts as another species, and so as another step. Whether such a layer would form, or last at a process's temperature, isn't tested here.", "the_layer_alone_in_rev-vdW-DF2": {"copies_by_their_bonds": {"P to 1 Co": 5}}, "known_errors": ["Against 9 binding energies of H, O and small molecules on Ru, Rh and Ir, derived from measurements, the mean absolute error was 0.33 eV (29% of the mean size) in rev-vdW-DF2, 0.49 (43%) in r²SCAN+rVV10, 0.33 (29%) in optB88-vdW and 0.29 (25%) in RPBE. In rev-vdW-DF2, all of them were too strong. RPBE's error is mostly that of NH₃ and two alkanes, which it binds too weakly or not at all. In rev-vdW-DF2, 7 differences between them of over 0.2 eV (0.61 on average) were 25% off, and 100% had the right sign. So rev-vdW-DF2 missed our pass mark (0.2 eV and 25%, with differences under 50% off and 85% right in sign). Trends between faces are barely tested. No measured case had a halogen, a precursor or a large ligand, or was on Mo or a compound.", "That check is of clean faces. Among spectators only two values were checked, water's binding among O on Ru and CO's barrier to burning among O on Rh (with 0.44 of a layer, against the measured 0.5), and the mean absolute error was 0.18 eV (20% of the mean size) in rev-vdW-DF2, 0.33 (37%) in r²SCAN+rVV10, 0.18 (21%) in optB88-vdW and 0.27 (30%) in RPBE. These are too few for a pass.", "A lower arrangement may exist. A fragment that is no step's reactant has seldom had such a start.", "Of 161 random states and tops on covered faces, a search twice as long from another seed found one lower by over 0.1 eV for 29 (18%), by 1.12 eV at most, and only a higher one for 25. It found one for 1 of the 2 that had none.", "In 14 random cases with no spin in the narrower cells, VASP's r²SCAN+rVV10 gave the saddles' heights over their two ends within 0.008 eV of this program's on average (1.0% of their mean size), and 0.04 eV at worst."], "search": "The learned potential PET-MAD relaxed 56 starts, and then 32 changes to the lowest. The starts brought the free molecule down onto the layer or into a hole in it, or took its poses from the clean face, so a lower form may lie behind a barrier. Some were set aside, as it broke up (4 starts); a spectator rose out of contact with the slab (1 start). Another learned potential relaxed the lowest again. DFT relaxed 6 of the proposed structures.", "reaction": "SiH4(g) → SiH4*", "its_energy_eV": {"covered": {"rev-vdW-DF2": -1.02, "r²SCAN+rVV10": -1.21, "optB88-vdW": -1.01, "RPBE": -0.22, "range": "0.99 eV, 114% of their mean size (0.20 eV without RPBE)", "signs": "agree"}, "clean": {"rev-vdW-DF2": -1.07, "r²SCAN+rVV10": -1.32, "optB88-vdW": -0.95, "RPBE": -0.51}}, "rise_from_the_clean_face_eV": {"rev-vdW-DF2": 0.05, "r²SCAN+rVV10": 0.1, "optB88-vdW": -0.06, "RPBE": 0.3, "range": "0.36 eV, 282% of their mean size (0.16 eV without RPBE)", "signs": "differ"}, "entrance": "PET-MAD pressed the molecule through the layer onto the slab and lifted it off in several ways, and DFT relaxed only the highest point of the lowest one or two, with the height of its centre held and springs that keep its bonds from stretching far, which can raise it. A point whose layer then moved by over 0.8 Å is passed over, so the easiest way in may be lower. It lay 4.0 Å from the slab, and at -0.16 eV against the free molecule in rev-vdW-DF2. So no clear barrier over the gas was seen, but the potential may hide one further in. The layer moved by up to 0.3 Å in that relaxation, so a point further in may lie higher.", "in_rev-vdW-DF2": {"bonded": "Si to 1 Co; H to 1 Co", "bonded_on_the_clean_face": "Si to 1 Co and 1 Si; H to 1 Co; H to 1 Si", "bonds_to_the_slab_Å": {"Si1–Co(s)": [2.41], "H2–Co(s)": [1.52]}, "own_bonds_Å": {"Si1–H2": 1.72, "Si1–H3": 1.49, "Si1–H4": 1.5, "Si1–H5": 1.5}, "bader_charge_e": 0.07, "bader_charges_e": {"Si1": 2.37, "H2": -0.42, "H3": -0.63, "H4": -0.61, "H5": -0.63}, "work_function_eV": {"the_layer_alone": 5.52, "with_it": 5.45}, "wavenumbers_cm-1": "59 128 195 279 362 511 575 881 899 936 1069 1838 2125 2147 2169", "to_the_nearest_spectators_Å": ["H4–F(l) 2.77", "H3–F(l) 3.07", "Si1–F(l) 3.09"], "structure_Å": "Si1 0.00 0.00 2.37; H2 0.62 1.10 1.21; H3 -1.37 0.38 2.81; H4 0.96 0.71 3.27; H5 0.26 -1.45 2.62; Co(s) 0.10 0.35 -0.01; F(l) 3.41 1.91 2.79; F(l) -4.43 0.34 2.62; F(l) -2.25 -2.02 3.00"}, "doubts": ["Some of these results are doubtful; see the notes after them."], "notes_on_the_results": {"doubts": ["On PET-MAD 7 of 32 starts of SiH4* on the clean face broke up, so it may split as it lands. Its state is only the lowest that stayed whole."]}, "run_times": ["a search for a fragment's layers with the learned potential PET-MAD (132 atoms): 3,594 s on 16 vCPUs (AMD EPYC).", "anneals by molecular dynamics, and relaxations with a learned potential, and not DFT (116 atoms): 90 s on one shared H100.", "relaxations with a learned potential, and not DFT, 2 runs (116 to 121 atoms): 1 to 2 s each on one shared H100.", "rev-vdW-DF2 relaxation of a slab in our DFT code, 10 runs (116 to 121 atoms): 132 to 924 s each on 16 vCPUs (AMD EPYC, Intel Xeon).", "rev-vdW-DF2 single point on a slab in our DFT code, with a search for lower electronic states, 5 runs (116 to 121 atoms): 48 to 1,825 s each on 16 vCPUs (AMD EPYC, Intel Xeon).", "a search for a fragment's poses with the learned potential PET-MAD (101 atoms): 378 s on 16 vCPUs (AMD EPYC).", "a search for a fragment's poses among spectators with the learned potential PET-MAD (121 atoms): 1,191 s on 16 vCPUs (AMD EPYC).", "r²SCAN+rVV10 single point on a slab in our DFT code, with a search for lower electronic states, 3 runs (116 to 121 atoms): 295 to 632 s each on 16 vCPUs (Intel Xeon).", "optB88-vdW single point on a slab in our DFT code, with a search for lower electronic states, 3 runs (116 to 121 atoms): 100 to 165 s each on 16 vCPUs (AMD EPYC, Intel Xeon).", "RPBE single point on a slab in our DFT code, with a search for lower electronic states, 3 runs (116 to 121 atoms): 67 to 144 s each on 16 vCPUs (AMD EPYC, Intel Xeon).", "rev-vdW-DF2 force constants of an adsorbate by finite differences in our DFT code (121 atoms): 1,187 s on 16 vCPUs (Intel Xeon).", "rev-vdW-DF2 relaxation with a molecule's height held in our DFT code, with the learned potential PET-MAD choosing the steps, 2 runs (121 atoms): 247 to 323 s each on 16 vCPUs (Intel Xeon)."]}